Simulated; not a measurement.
{"formula": "Tl2Pb2OsO6", "space_group": "C2/m", "property": "Bader charges", "method": {"name": "r²SCAN, with Bader's analysis of the density", "program": "our DFT code", "known_error": "In our tests on over 100 crystals, our DFT code's and VASP's mean charges of an element differed by 0.01 e in the median, and by about 0.3 e at most, in perchlorates, where our DFT code's match a calculation with all the electrons."}, "notes": ["A Bader charge is not an oxidation state: in a salt it's usually smaller, and in an alloy it also counts how the atoms share the space.", "Our own script averages the atoms' charges, and gives any maximum of the density on a bond between two like atoms of a non-metal or metalloid to those atoms.", "Electrons between the atoms, as in an electride, count as an atom's unless the density has a maximum there.", "The values leave out spin–orbit coupling.", "The remaining notes are on the crystal's structure and ground state.", "Without a U, r²SCAN can turn an insulating oxide or halide with moments into a metal.", "The magnetic orders were compared without spin–orbit coupling, which is strong on Os, and can change which is lowest.", "r²SCAN can give a metal moments that are too large, or that the real one lacks, and can choose the wrong order."], "structure": {"cell": {"a": 6.409, "b": 10.081, "c": 6.385, "beta": 103.62}, "sites": [["Tl", "4g", 0, 0.1714, 0], ["Pb", "4h", 0, 0.3361, 0.5], ["Os", "2c", 0, 0, 0.5], ["O", "4i", 0.1694, 0, 0.2857], ["O", "8j", 0.1795, 0.1412, 0.6554]], "relaxed_in": "r²SCAN", "starting_structure": "a calculated one from the Alexandria database"}, "values": {"mean_charges_e": {"Tl": 0.75, "Pb": 1.39, "Os": 2.41, "O": -1.11}, "mean_basin_volumes_Å3": {"Tl": 28.1, "Pb": 21.8, "Os": 10.4, "O": 14.0}}, "ground_state": {"method": "r²SCAN", "program": "our DFT code", "energy_above_hull_meV_per_atom": 75, "magnetic_order": "ferromagnetic"}, "notes_on_the_results": {"notes": ["The basins leave out 3% of the cell, where the density is under 0.001 electrons per bohr³."]}, "run_times": {"this_property": ["Our DFT code, r²SCAN single point with Bader charges (11 atoms, 512 k-points, spin-polarised): 77 s on 16 vCPUs (Intel Xeon)."]}}